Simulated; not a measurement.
{"formula": "Y2NiSb4", "space_group": "P-4m2", "property": "optical response and colour of a metal", "method": {"name": "r²SCAN+rVV10", "program": "dft", "known_error": "In our tests on 21 metals, its reflectance near 633 nm missed the measured one by 4 percentage points in the median, but by 19 to 28 in copper, TiN and AuAl₂, and in an earlier test by 38 in VN."}, "notes": ["The spectrum is that of independent particles, without local fields or spin–orbit coupling. The free electrons' damping isn't calculated, but taken as 0.1 eV. The transitions between bands are smeared by 0.1 eV, and their lifetimes, which would smooth peaks and dips, are left out.", "A reflectance is a flat surface's at normal incidence, and the colour is that of its mirror reflection in daylight. They and ε are means over polarisations. The film is free-standing and has that mean ε, and the sunlight is AM1.5G. The sphere is far smaller than the wavelength, and a value for a range is a mean over photon energy. The dip is the lowest clear local minimum from 390 to 750 nm, and its place is only rough.", "The lowest plasmon is taken as the first energy at which ε₁ rises through zero with an ε₂ under 2, or under 5 if that zero is sharp. The strongest peak of energy loss can lie far higher. Over 8 eV ε₁ often grazes zero, so the plasmon can be many eV wide, and another zero could have counted. Its energy hasn't been tested against measurement."], "structure": {"cell": {"a": 4.294, "c": 9.349}, "sites": [["Y", "2g", 0, 0.5, 0.2347], ["Ni", "1a", 0, 0, 0], ["Sb", "1c", 0.5, 0.5, 0.5], ["Sb", "1d", 0, 0, 0.5], ["Sb", "2g", 0, 0.5, 0.8715]], "relaxed_in": "r²SCAN+rVV10", "starting_structure": "a calculated one, made by putting other elements into a structure from the Materials Project or the Crystallography Open Database and relaxing it with the learned potential PET-OMat"}, "values": {"unscreened_plasma_energy_of_free_electrons_eV": 4.0, "least_unscreened_plasma_energy_over_polarisations_eV": 1.63, "polarisation_of_plasmon_and_onset": "across c", "lowest_plasmon_eV": 15.37, "interband_onset_eV": null, "reflectance_percent": {"450 nm": 38, "550 nm": 45, "633 nm": 58, "650 nm": 59}, "permittivity_at_633_nm": {"ε1": -3.7, "ε2": 9.0}, "dip_in_reflectance": {"wavelength_nm": 490, "reflectance_percent": 37}, "interband_ε2": {"0.5 eV": 98, "0.75 eV": 48, "1 eV": 27, "1.25 eV": 18, "1.5 eV": 15, "2 eV": 8.5, "3 eV": 11, "5 eV": 8.9}, "plasmonic_quality_−ε1/ε2_at_633_nm": 0.41, "colour_CIELAB": {"L*": 74, "a*": 8, "b*": 10, "C*": 13}, "sunlight_absorbed_by_an_opaque_piece_percent": 41, "daylight_through_a_10_nm_film_percent": 45, "width_of_hyperbolic_range_eV": 0.15, "absorption_of_a_small_sphere_in_water_um2_per_um3": {"400 to 700 nm": 20, "700 to 1350 nm": 5.0}, "mean_interband_ε2_from_800_to_2500_nm": 35}, "ground_state": {"method": "r²SCAN+rVV10", "program": "dft", "energy_above_hull_meV_per_atom": 33, "magnetic_order": "none"}, "notes_on_the_results": {"notes": ["The free electrons' plasma energy is 4.00 eV (4.8 across c and 1.6 along c). The plasmon is given for light polarised across c, where the crystal conducts best. That polarisation's ε₁ first rises through zero at 2.47 eV, but with an ε₂ of 7.3 that is too damped to count as a plasmon. The lowest zero that is sharp, or has little loss, is the plasmon at 15.37 eV.", "Up to 8 eV, the mean ε₂ of the transitions between bands has a local peak of 14 at 3.5 eV. For light polarised across c, the ε₂ of the transitions between bands is already over 1 at 0.3 eV, the lowest energy that is looked at, so no onset is given. A clear window, in which it stays under 1 just above the plasmon, is looked for only where the plasmon lies under 5 eV.", "At 633 nm, by axis, ε is −9.4 + 8.4i across c and 7.8 + 10i along c. Depending on the polarisation, it reflects 69% across c and 36% along c, a contrast of 32 points by the unrounded values.", "Between 0.5 and 5 eV, a small sphere of it in water absorbs with its most prominent peak at 2.27 eV, where its cross-section for each volume is 26 μm² per μm³ and ε is −3.0 + 7.0i for the polarisation that absorbs most. By 5 eV that cross-section has risen further, to 57. The sphere's plasmon needs ε₁ near −3.5 and a small ε₂.", "From 0.62 eV to 0.77 eV the crystal is hyperbolic: ε₁ is negative for one polarisation and positive for another, and in both larger in size than ε₂. The loss matters least at 0.73 eV, where ε is −80 + 69i across c and 26 + 21i along c. Its lower end is set by the positive ε₁, and just beyond it ε is 15 + 16i along c. Its upper end is set by the positive ε₁, and just beyond it ε is 25 + 27i along c."]}, "run_times": {"this_property": ["r²SCAN+rVV10 single point with independent-particle optics (7 atoms, 384 k-points, 192-point k-mesh for the optics, 115 bands, k·p interpolation between the k-points): 80 s on 4 vCPUs (AMD EPYC)."]}}